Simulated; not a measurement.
{"material": "amorphous SiO₂/largely crystalline HfO₂ with an oxide layer of 75% Al and 25% B", "family": "dipole layers between amorphous silica and largely crystalline hafnia", "design": {"dopant": "Al", "codopant": "B", "share": 25}, "added_cations_1e14_per_cm2": {"Al": 5.44, "B": 1.81}, "method": "Learned potentials made this structure. NEP89 quenched the two films, and PET-MAD relaxed them, and then, with every mass set to 25 u, melted the middle of the stack at 5000 K, held it at 3200 K for 4.5 ps, cooled it to 1400 K in 9 ps and then to 100 K, and relaxed it. r²SCAN at 500 eV (PAW, Γ point, dipole correction) then relaxed it for up to 12 steps, towards 0.12 eV/Å. Atoms tagged 0 stayed where the potentials put them, and those tagged 2 moved as one body. The undoped stacks' and crystalline oxides' values were calculated beforehand in the DFT code, with the same PAW files. A threshold shift is the vacuum step of a blank, which is the same stack with a layer of HfO₂, less this stack's.", "check_against_measurements": "This method missed its check: for six elements, differences between mean shifts were 0.32 V off, where 0.25 was allowed and predicting no change gives 0.44. That supports a large change's direction, and not its size. The other quantities are unchecked. Measured with Al alone, in other stacks: +40 mV for each 10¹⁴/cm² (Suarez-Segovia et al., IEEE Electron Device Letters), and +0.12 V for 0.56 nm of its oxide (Zheng et al., IEEE Transactions on Electron Devices, 2022). No measured shift was compared for B.", "limits": "There is no silicon channel, gate metal or fixed charge, and the layer was put at the interface by hand. The potentials have no explicit long-range electrostatics. PET-MAD's energies favour large dipoles more than r²SCAN's do, so it probably exaggerates differences between layers. The slab's free faces can set its gap. The melt's height is fixed by an assumed volume for each oxide, which the added thickness mostly repeats.", "note": "This is one small glass. Its step scatters from glass to glass by 0.6 to 1.2 V, depending on the layer, so only the mean of many is a prediction. A state's shares are as the DFT code divides it among the atoms, and another division would give other shares.", "zero_of_the_shifts": "The blank only adds HfO₂ to HfO₂, which should shift nothing, yet its vacuum step lies 0.26 ± 0.05 V from that of the stack with no layer, for an unknown cause. So the zero of these shifts is unsure by about that much, and those from the blank were mostly more negative than the measured ones.", "threshold_shift_of_all_cells_V": {"mean": 0.13, "standard_error": 0.077, "cells": 128, "mean_from_the_stack_with_no_layer": 0.394}, "r2SCAN": {"vacuum_step_hafnia_less_silica_eV": -2.54, "slab_gap_eV": 3.559, "highest_filled_state_shares": {"O": 0.96, "Si": 0.04, "Hf": 0.0, "Al": 0.0, "B": 0.0}, "lowest_empty_state_shares": {"O": 0.4, "Si": 0.0, "Hf": 0.6, "Al": 0.0, "B": 0.0}, "threshold_shift_V": 0.863, "largest_force_left_eV_per_angstrom": 0.073, "dopants": {"Al": {"effective_coordination_number": 3.97, "oxygen_bond_angstrom": 1.763, "share_of_its_oxygens_on_Si": 0.21, "share_of_its_oxygens_on_Hf": 0.68}, "B": {"effective_coordination_number": 2.87, "oxygen_bond_angstrom": 1.362, "share_of_its_oxygens_on_Si": 0.0, "share_of_its_oxygens_on_Hf": 0.83}}, "Si_O_Si_bridges": 45, "oxygens_on_one_Si": 6, "O_O_bonds": 0}, "structure_from_the_learned_potentials": {"cell_angstrom": [10.5, 10.5, 28.0], "elements": "O O O O Si O O Si Si Si O O Si O O O O Si Si O O O O O Si Si O Si O O O O O Si Si Si O Si Si Si Si O O O O O O Si O O O O O O O O O O Si Si Si O O Si O O Si O O O Si O O O Hf O O Hf O O O Hf O O Hf O Hf Hf O O O O Hf Hf Hf O O O Hf Hf O O O O O O O Hf Hf Hf Hf O O Hf Hf O O O O Hf O O Hf Hf O Hf O Hf O O O Hf O O O O O O Hf O O O O O Al O O O O B O O O O O O B O Al O Al Al Al Al", "tags": "01001011111001110110111010011010100000000111001001101010000100000110111021211212122221222112111221122222221111111222111112112112121212122222121111111111111111111111", "positions_angstrom": [[6.782, 2.084, 7.263], [8.213, 8.24, 10.63], [2.41, 1.189, 8.06], [6.141, 0.869, 5.023], [10.403, 6.639, 13.89], [6.708, 7.78, 6.291], [5.095, 7.634, 12.115], [0.066, 0.52, 11.24], [10.342, 5.51, 9.536], [5.114, 9.038, 12.986], [2.671, 3.778, 12.108], [4.824, 8.987, 5.144], [7.979, 6.825, 6.71], [5.078, 7.653, 16.786], [4.719, 6.174, 9.693], [0.921, 5.575, 13.168], [10.348, 5.186, 7.945], [2.5, 0.346, 9.465], [8.831, 7.211, 9.574], [9.706, 1.882, 7.665], [1.475, 0.929, 10.555], [8.318, 9.584, 12.85], [10.474, 7.146, 9.766], [5.014, 4.557, 7.46], [5.221, 0.834, 10.927], [10.426, 5.354, 6.33], [1.465, 5.712, 5.878], [1.77, 5.127, 11.863], [2.174, 9.32, 9.055], [2.702, 5.34, 8.155], [8.704, 5.582, 9.877], [10.083, 3.88, 5.773], [0.801, 4.76, 10.581], [9.359, 0.531, 8.5], [7.016, 2.098, 5.65], [4.957, 0.007, 5.751], [5.346, 5.989, 5.201], [6.513, 0.741, 8.12], [1.21, 9.049, 7.783], [5.143, 7.518, 5.811], [9.977, 2.309, 6.119], [6.04, 9.128, 14.429], [10.486, 9.405, 11.502], [7.522, 9.646, 16.518], [9.336, 6.486, 5.834], [7.905, 10.429, 8.138], [3.911, 0.294, 10.19], [2.366, 6.455, 7.028], [0.948, 1.643, 5.784], [5.712, 10.219, 12.008], [6.223, 1.093, 9.677], [7.331, 5.355, 6.899], [9.422, 7.181, 12.706], [8.602, 1.874, 5.31], [3.981, 3.66, 9.798], [1.222, 7.476, 7.574], [6.362, 3.542, 5.25], [3.753, 7.246, 6.674], [2.174, 0.802, 6.464], [4.452, 6.351, 11.324], [5.979, 4.816, 6.18], [10.334, 9.829, 8.059], [5.356, 10.391, 7.349], [4.13, 4.898, 8.776], [1.809, 9.721, 6.436], [2.822, 6.33, 11.51], [4.156, 3.597, 11.439], [3.577, 0.885, 5.644], [9.45, 0.868, 10.088], [4.998, 4.918, 11.924], [9.156, 8.578, 11.931], [8.545, 7.534, 8.029], [7.572, 5.537, 21.15], [9.41, 4.151, 18.728], [2.321, 6.656, 21.447], [2.265, 6.881, 19.239], [2.212, 4.122, 18.91], [9.323, 1.404, 21.448], [9.288, 6.969, 19.297], [7.57, 8.063, 20.958], [2.567, 4.108, 15.81], [4.071, 4.072, 22.547], [4.062, 2.816, 20.964], [5.821, 8.029, 22.91], [2.32, 1.407, 21.448], [9.614, 5.887, 15.1], [5.823, 6.655, 21.442], [4.07, 9.321, 22.545], [2.324, 5.222, 22.977], [2.886, 7.069, 16.257], [0.588, 7.951, 14.52], [0.568, 8.062, 20.961], [7.764, 10.346, 14.508], [9.306, 0.359, 17.504], [4.193, 3.456, 18.987], [5.824, 5.22, 22.971], [0.569, 2.813, 20.966], [5.904, 6.955, 19.378], [7.567, 8.106, 18.84], [5.822, 1.405, 21.447], [9.322, 2.777, 22.919], [2.318, 8.029, 22.916], [5.821, 10.469, 22.973], [2.322, 10.471, 22.975], [4.07, 0.29, 21.155], [7.57, 2.813, 20.963], [5.582, 3.604, 15.89], [9.324, 5.56, 17.034], [7.777, 3.031, 18.849], [0.632, 2.8, 18.789], [4.112, 7.78, 18.768], [4.17, 5.43, 17.95], [7.738, 1.782, 17.249], [0.571, 9.318, 22.546], [7.572, 9.317, 22.544], [9.322, 10.468, 22.975], [2.831, 9.334, 18.668], [0.32, 9.334, 17.156], [5.592, 9.401, 18.434], [4.017, 0.459, 18.357], [0.478, 6.711, 17.44], [7.572, 0.288, 21.157], [2.142, 5.556, 17.432], [6.01, 5.406, 16.907], [9.32, 8.026, 22.913], [0.489, 8.186, 18.804], [5.491, 1.65, 19.321], [7.573, 4.071, 22.543], [2.44, 1.556, 19.36], [9.32, 5.22, 22.972], [9.709, 0.15, 15.216], [0.572, 4.069, 22.55], [3.861, 2.314, 17.371], [5.82, 2.78, 22.915], [6.124, 4.173, 18.678], [0.572, 0.286, 21.155], [0.573, 5.535, 21.157], [2.32, 2.78, 22.92], [9.323, 6.654, 21.444], [4.063, 8.065, 20.961], [9.303, 1.598, 19.338], [4.07, 5.539, 21.156], [7.813, 4.248, 16.566], [0.694, 2.873, 14.841], [0.429, 1.28, 14.282], [3.804, 1.815, 14.47], [7.623, 6.729, 17.286], [7.322, 1.714, 14.508], [4.851, 5.964, 15.271], [1.244, 3.65, 15.737], [4.319, 10.342, 16.342], [10.42, 1.274, 12.644], [3.689, 9.43, 13.574], [4.92, 2.214, 11.73], [9.118, 9.442, 18.942], [0.554, 4.189, 16.846], [4.185, 6.905, 15.933], [0.38, 1.535, 17.347], [3.963, 2.962, 15.681], [1.669, 0.125, 14.878], [7.125, 2.756, 15.851], [0.593, 9.364, 15.439], [5.752, 9.284, 16.427], [3.433, 0.184, 14.755]]}, "structure_after_r2SCAN": {"cell_angstrom": [10.5, 10.5, 28.0], "elements": "O O O O Si O O Si Si Si O O Si O O O O Si Si O O O O O Si Si O Si O O O O O Si Si Si O Si Si Si Si O O O O O O Si O O O O O O O O O O Si Si Si O O Si O O Si O O O Si O O O Hf O O Hf O O O Hf O O Hf O Hf Hf O O O O Hf Hf Hf O O O Hf Hf O O O O O O O Hf Hf Hf Hf O O Hf Hf O O O O Hf O O Hf Hf O Hf O Hf O O O Hf O O O O O O Hf O O O O O Al O O O O B O O O O O O B O Al O Al Al Al Al", "tags": "01001011111001110110111010011010100000000111001001101010000100000110111021211212122221222112111221122222221111111222111112112112121212122222121111111111111111111111", "positions_angstrom": [[6.782, 2.084, 7.263], [8.142, 8.235, 10.55], [2.41, 1.189, 8.06], [6.141, 0.869, 5.023], [10.258, 6.569, 13.75], [6.708, 7.78, 6.291], [5.007, 7.661, 12.008], [0.005, 0.482, 11.188], [10.3, 5.476, 9.532], [4.956, 9.058, 12.843], [2.649, 3.767, 12.098], [4.824, 8.987, 5.144], [7.979, 6.825, 6.71], [4.842, 7.633, 16.493], [4.706, 6.178, 9.669], [0.88, 5.54, 13.146], [10.348, 5.186, 7.945], [2.482, 0.347, 9.462], [8.791, 7.169, 9.554], [9.706, 1.882, 7.665], [1.425, 0.898, 10.542], [8.25, 9.423, 12.823], [10.43, 7.108, 9.784], [5.014, 4.557, 7.46], [5.207, 0.883, 10.905], [10.426, 5.354, 6.33], [1.465, 5.712, 5.878], [1.725, 5.093, 11.834], [2.182, 9.318, 9.053], [2.702, 5.34, 8.155], [8.657, 5.544, 9.84], [10.083, 3.88, 5.773], [0.752, 4.706, 10.571], [9.359, 0.531, 8.5], [7.016, 2.098, 5.65], [4.957, 0.007, 5.751], [5.346, 5.989, 5.201], [6.513, 0.741, 8.12], [1.21, 9.049, 7.783], [5.143, 7.518, 5.811], [9.977, 2.309, 6.119], [5.82, 9.101, 14.3], [10.431, 9.368, 11.458], [7.286, 9.63, 16.322], [9.336, 6.486, 5.834], [7.905, 10.429, 8.138], [3.877, 0.336, 10.223], [2.366, 6.455, 7.028], [0.948, 1.643, 5.784], [5.696, 10.257, 11.994], [6.211, 1.114, 9.668], [7.331, 5.355, 6.899], [9.355, 7.06, 12.5], [8.602, 1.874, 5.31], [3.966, 3.661, 9.796], [1.222, 7.476, 7.574], [6.362, 3.542, 5.25], [3.753, 7.246, 6.674], [2.174, 0.802, 6.464], [4.387, 6.346, 11.275], [5.979, 4.816, 6.18], [10.334, 9.829, 8.059], [5.356, 10.391, 7.349], [4.13, 4.898, 8.776], [1.809, 9.721, 6.436], [2.76, 6.302, 11.456], [4.137, 3.609, 11.432], [3.577, 0.885, 5.644], [9.391, 0.863, 10.072], [4.955, 4.943, 11.914], [9.108, 8.512, 11.835], [8.545, 7.534, 8.029], [7.264, 5.5, 20.829], [9.096, 4.116, 18.461], [2.012, 6.62, 21.126], [1.964, 6.867, 18.949], [1.918, 4.126, 18.645], [9.014, 1.368, 21.127], [8.967, 6.907, 18.963], [7.262, 8.027, 20.637], [2.283, 4.133, 15.548], [3.762, 4.036, 22.226], [3.754, 2.779, 20.643], [5.513, 7.992, 22.589], [2.012, 1.371, 21.127], [9.39, 5.826, 14.9], [5.514, 6.618, 21.121], [3.762, 9.285, 22.224], [2.015, 5.186, 22.656], [2.633, 7.131, 16.084], [0.372, 7.912, 14.385], [0.259, 8.026, 20.64], [7.52, 10.352, 14.291], [9.012, 0.336, 17.265], [3.885, 3.454, 18.682], [5.516, 5.184, 22.649], [0.261, 2.777, 20.645], [5.602, 6.922, 19.058], [7.229, 8.12, 18.508], [5.514, 1.369, 21.126], [9.013, 2.741, 22.597], [2.01, 7.993, 22.595], [5.513, 10.433, 22.652], [2.014, 10.435, 22.653], [3.762, 0.254, 20.834], [7.262, 2.776, 20.642], [5.308, 3.609, 15.573], [9.021, 5.563, 16.83], [7.455, 3.0, 18.525], [0.337, 2.801, 18.479], [3.805, 7.752, 18.436], [3.875, 5.411, 17.659], [7.445, 1.771, 16.922], [0.262, 9.282, 22.224], [7.263, 9.281, 22.222], [9.014, 10.431, 22.654], [2.592, 9.334, 18.369], [0.059, 9.352, 16.953], [5.339, 9.374, 18.146], [3.744, 0.455, 18.054], [0.192, 6.708, 17.149], [7.264, 0.252, 20.835], [1.847, 5.556, 17.161], [5.719, 5.408, 16.603], [9.012, 7.99, 22.592], [0.154, 8.142, 18.528], [5.218, 1.628, 19.011], [7.264, 4.035, 22.222], [2.156, 1.546, 19.039], [9.012, 5.184, 22.651], [9.452, 0.138, 15.042], [0.264, 4.033, 22.228], [3.579, 2.326, 17.062], [5.512, 2.744, 22.594], [5.822, 4.159, 18.37], [0.264, 0.25, 20.834], [0.265, 5.499, 20.835], [2.012, 2.743, 22.599], [9.015, 6.618, 21.122], [3.754, 8.029, 20.64], [8.991, 1.568, 19.028], [3.762, 5.502, 20.834], [7.528, 4.244, 16.299], [0.405, 2.898, 14.607], [0.183, 1.273, 14.18], [3.496, 1.825, 14.196], [7.322, 6.73, 16.974], [7.129, 1.732, 14.199], [4.506, 5.962, 14.974], [0.962, 3.674, 15.49], [4.084, 10.342, 16.066], [10.238, 1.252, 12.548], [3.497, 9.464, 13.325], [4.941, 2.253, 11.728], [8.817, 9.399, 18.696], [0.274, 4.18, 16.616], [3.903, 6.927, 15.659], [0.087, 1.536, 17.053], [3.677, 2.99, 15.379], [1.429, 0.104, 14.717], [6.866, 2.776, 15.52], [0.344, 9.348, 15.246], [5.509, 9.273, 16.169], [3.176, 0.195, 14.504]]}, "run_times": ["melt and quench of 2 cells with the learned potential PET-MAD, 64 runs (164 atoms): 2,180 to 7,327 s each on 4 vCPUs (AMD EPYC, Intel Xeon).", "r²SCAN relaxation, 128 runs (164 atoms): 112 to 1,046 s each on 16 vCPUs (AMD EPYC, Intel Xeon).", "HSE06 single point, 4 runs (164 atoms): 366 to 703 s each on 16 vCPUs (AMD EPYC)."]}